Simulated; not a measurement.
{"formula": "Sr3Al4O9", "space_group": "P-1", "property": "vacancy", "of": {"defect": "O vacancy", "site": ["O", "2i", 0.0265, 0.8097, 0.3748], "charge": 0}, "method": {"name": "r²SCAN supercell, relaxed in a fixed cell", "program": "dft", "known_error": "In 25 pure metals the vacancy's energy was 0.3 eV from the measured one on average and up to 1.1 eV off, and O's in twelve oxides 0.8 eV and up to 1.9; no alloy or metallic compound was checked, and of magnetic compounds only two oxides, whose O vacancies were 0.3 and 0.9 eV too high."}, "notes": ["It is in a supercell of 96 atoms that repeats every 11.6 Å.", "In the compound the chemical potential of O is at most its element's, and wherever it is lower, the vacancy costs less by as much.", "Only the neutral defect was calculated, though in a crystal with a gap a charged one may cost less.", "An element's sites are numbered in the order in which the structure lists them.", "The remaining notes are on the crystal's structure and ground state.", "The gap in r²SCAN is typically 20 to 30% too narrow, by our tests."], "values": {"formation_energy_with_its_atom_put_in_its_element_eV": 6.36, "the_same_with_no_atom_moved_eV": 6.56, "element_as": "O₂ molecules", "change_of_net_moment_muB": 0.0}, "structure": {"cell": {"a": 6.631, "b": 7.902, "c": 9.542, "alpha": 84.87, "beta": 73.1, "gamma": 73.84}, "sites": [["Sr", "2i", 0.0526, 0.0564, 0.1901], ["Sr", "2i", 0.1812, 0.5686, 0.1693], ["Sr", "2i", 0.3081, 0.2129, 0.4568], ["Al", "2i", 0.2556, 0.7386, 0.4395], ["Al", "2i", 0.3306, 0.5546, 0.7354], ["Al", "2i", 0.3986, 0.1757, 0.8008], ["Al", "2i", 0.4335, 0.8121, 0.9189], ["O", "2i", 0.0265, 0.8097, 0.3748], ["O", "2i", 0.2056, 0.7211, 0.6301], ["O", "2i", 0.2137, 0.3771, 0.7786], ["O", "2i", 0.2586, 0.0194, 0.8881], ["O", "2i", 0.297, 0.6557, 0.901], ["O", "2i", 0.3024, 0.2384, 0.1959], ["O", "2i", 0.3904, 0.5237, 0.3621], ["O", "2i", 0.4152, 0.8036, 0.1064], ["O", "2i", 0.4347, 0.8818, 0.3816]], "relaxed_in": "r²SCAN", "starting_structure": "a guess, made by putting other elements into another crystal's structure, and relaxing or resizing it with learned potentials"}, "ground_state": {"method": "r²SCAN", "program": "dft", "energy_above_hull_meV_per_atom": 0, "magnetic_order": "none"}, "notes_on_the_results": {"notes": ["Of the sites that DFT relaxed, the cheapest is O1.", "Relaxing moves the nearest atom, Al, by 0.10 Å inwards.", "The crystal's gap in r²SCAN is 4.53 eV, and the vacancy leaves 2.0 electrons in it, about 2.7 eV above the valence band.", "A learned potential (PET-OMat) gave DFT its first guesses, and found no other low minimum by pushing the atoms around this vacancy. Also relaxed: O6, 0.05 eV higher (its largest move is O's 0.14 Å and its highest filled level lies about 2.7 eV above the valence band); O2, 0.14 eV higher (its largest move is O's 0.21 Å and its highest filled level lies about 1.8 eV above the valence band); O4, 0.16 eV higher (its largest move is O's 0.23 Å and its highest filled level lies about 1.7 eV above the valence band); O3, 0.17 eV higher; O5, 0.17 eV higher; O8, 0.19 eV higher; O7, 0.35 eV higher; O9, 0.47 eV higher."]}, "run_times": {"this_property": ["The learned potential PET-OMat, relaxations of a supercell with a vacancy (95 atoms, 9 defect positions): 94 s on 16 vCPUs (Intel Xeon).", "r²SCAN relaxation in a fixed cell, 11 runs (8 k-points): from 45 s to 68 s (both of those: 95 atoms, 6 steps) on 16 vCPUs (AMD EPYC), summing to 9.9 min.", "r²SCAN single point, 34 runs: from 6 s (32 atoms, 24 k-points) to 70 s (95 atoms, 18 k-points) on 16 vCPUs, summing to 28 min.", "Together these used 10 vCPU-hours.", "Its runs, timed or not, include those on the perfect crystal, but not any shared ones behind its element's energy."]}}